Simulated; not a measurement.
{"formula": "TaVIrPt", "space_group": "Pmmm", "property": "orbital make-up of the electronic states", "method": {"name": "r²SCAN, with Löwdin's projections of the states", "program": "our DFT code", "known_error": "In our tests on 61 crystals, our DFT code and VASP agreed within 0.05 eV on a centre and 1 point on a share nine times in ten, but another choice of orbitals often changes a share by 10 to 60% of itself, and typically moves a centre by 0.1 eV, or by 0.3 for an early metal's d and 0.7 for a metal's p."}, "notes": ["Our DFT code projects the states on free atoms' orbitals, made orthogonal by Löwdin's method, and our own script averages over energy, so counts and shares are approximate.", "A shell's centre is the mean energy of the middle 80% of its filled states, over all its element's atoms, and its marks are the means around their 10% and 90% points. Its count includes its share of the bonds, so a formally empty shell has one too.", "Energies are from the Fermi level, and states are counted down to −12 eV, or −17 for Ta 5d and V 3d. A shell may have gaps between its marks, so its centre is a mean and needn't be a level. Weight in a distant band can pull a mark far out, and the centre too.", "Densities of states are of both spins, and are converged to about 5%, except beside narrow peaks and in dips. Those at the Fermi level are averaged over about 0.1 eV, so beside a steep edge they take in its tail.", "The rest of the states lies in shells that aren't named, such as most elements' outer s, or in no orbital, as between the atoms. Most metals' empty p shells aren't projected on, so their neighbours' counts and shares take in part of that weight.", "These states are calculated without spin–orbit coupling, which would split Ir 5d, Pt 5d and Ta 5d."], "caution": "The crystal's structure or ground state is in some doubt; see the notes after the results.", "values": {"filled_shells": {"Ta 5d": {"electrons_per_atom": 4.0, "centre_eV": -3.24, "lower_mark_eV": -6.1, "upper_mark_eV": -0.7}, "V 3d": {"electrons_per_atom": 3.8, "centre_eV": -1.98, "lower_mark_eV": -5.3, "upper_mark_eV": -0.4}, "Ir 5d": {"electrons_per_atom": 7.9, "centre_eV": -3.51, "lower_mark_eV": -5.8, "upper_mark_eV": -1.4}, "Pt 5d": {"electrons_per_atom": 8.8, "centre_eV": -4.49, "lower_mark_eV": -6.1, "upper_mark_eV": -2.0}}, "states_at_the_fermi_level_per_eV_per_atom": 0.51, "mean_states_per_eV_per_atom_in_ranges_from_the_fermi_level": {"−1.5 to 0 eV": 0.83, "−0.3 to 0 eV": 0.57, "0 to 0.3 eV": 0.54, "0 to 1.5 eV": 0.76}, "shares_at_the_fermi_level_percent": {"V 3d": 46, "Ta 5d": 25, "Ir 5d": 12, "Pt 5d": 8, "the rest": 10}, "states_at_the_fermi_level_per_eV_per_atom_of_its_element": {"Ta 5d": 0.5, "V 3d": 0.93, "Ir 5d": 0.24, "Pt 5d": 0.16}}, "structure": {"cell": {"a": 3.902, "b": 3.88, "c": 3.975}, "sites": [["Ta", "1a", 0, 0, 0], ["V", "1d", 0.5, 0, 0.5], ["Ir", "1f", 0.5, 0.5, 0], ["Pt", "1g", 0, 0.5, 0.5]], "relaxed_in": "r²SCAN", "starting_structure": "a calculated one from the Alexandria database"}, "ground_state": {"method": "r²SCAN", "program": "our DFT code", "energy_above_hull_meV_per_atom": 25, "magnetic_order": "antiferromagnetic"}, "notes_on_the_results": {"notes": ["Within 1.5 eV of the Fermi level the density of states, per eV and atom and averaged over about 0.1 eV, is highest (1.28) at −1.35 eV. Within 1.5 eV of the Fermi level it is lowest (0.51) at the Fermi level.", "The remaining notes are on the crystal's structure and ground state.", "Only some starts reach its moments, and DFT often gives such a metal moments that the real one lacks, so this one's may not be real."]}, "run_times": {"this_property": ["Our DFT code, r²SCAN single point with density of states (8 atoms, 441 k-points, 2,448-point k-mesh for the density of states, spin-polarised): 64 s on 16 vCPUs (AMD EPYC)."]}}